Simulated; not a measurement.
{"formula": "NaO3", "space_group": "Imm2", "property": "relaxed structure and formation energy", "method": {"name": "r²SCAN", "program": "dft", "known_error": "On oxides and halides in our tests, it missed measured formation enthalpies by 0.07 eV per atom and volumes by 1% on average. Its competing phases and elements may have used any of our builds. Put on one zero, their energies agreed within 0.13 meV per atom in nine of ten, but about one magnetic run in fifty ended in another state."}, "notes": ["The hull is built from a list of measured and predicted phases of these elements, in the same method. Most of those were relaxed by a learned potential and then loosely by DFT, which in a few left the potential's cell as it was.", "A label such as O1 counts that element's sites, in the structure's order.", "The formation energy is relative to bcc Na and O₂ molecules.", "Our list of phases has no other structure of this formula, so none was compared.", "Its gap is called direct or indirect in the zone of the magnetic cell, which is twice as large as the crystal's primitive cell and folds its bands.", "r²SCAN can choose the wrong magnetic order, or give one to a crystal that really has none."], "caution": "Some of these results are doubtful; see the notes after them.", "structure": {"cell": {"a": 3.433, "b": 5.307, "c": 5.684}, "sites": [["Na", "2a", 0, 0, 0], ["O", "2a", 0, 0, 0.4871], ["O", "4d", 0, 0.21, 0.6186]], "relaxed_in": "r²SCAN", "before_relaxation": {"source": "a measured one from the Crystallography Open Database", "space_group": "Imm2", "cell": {"a": 3.507, "b": 5.27, "c": 5.77}, "sites": [["Na", "2a", 0, 0, 0], ["O", "2a", 0, 0, 0.4968], ["O", "4d", 0, 0.2139, 0.6263]]}}, "values": {"formation_energy_eV_per_atom": -0.618, "energy_above_hull_meV_per_atom": 31, "cohesive_energy_eV_per_atom": 3.02, "band_gap_eV": 1.66, "gap_is_direct": false, "least_direct_gap_eV": 1.78, "density_g_per_cm3": 2.28, "volume_Å3_per_atom": 12.94, "magnetic_order": "antiferromagnetic", "kind_of_order_is_decided_in_this_method": true, "net_moment_μB_per_formula_unit": 0.0, "dimensions_of_bonding": 3, "is_polar": true, "nearest_neighbours_Å": {"O–O": 1.34, "Na–O": 2.4}, "neighbours": {"Na": "7 O (4 at 2.40, 2 at 2.44 and 1 at 2.77 Å) [1 more O at 2.92 Å]", "O1": "2 O at 1.34 Å (112° apart) and 1 Na at 2.77 Å", "O2": "1 O at 1.34 Å and 3 Na (2 at 2.40 and 1 at 2.44 Å)"}, "shortest_distances_of_other_pairs_Å": {"Na–Na": 3.43}, "lowest_mixture_of_other_formulas": [{"formula": "NaO2", "space_group": "Pnnm", "share_of_atoms": 0.75, "formation_energy_eV_per_atom": -0.856, "structure_is_from": "the Materials Project"}, {"formula": "O2", "space_group": "C2/m", "share_of_atoms": 0.25, "formation_energy_eV_per_atom": -0.028, "structure_is_from": "the Materials Project"}], "energy_above_that_mixture_meV_per_atom": 31}, "measured": ["Measured at an unlisted temperature: a = 3.507 Å, b = 5.270 Å and c = 5.770 Å (Chemical Communications, page 707, 1998; COD 1008882). The relaxed volume is 2.9% smaller. In the measured cell, the relaxed fractional coordinates put every atom within 0.04 Å of its measured place.", "Measured: volume 13.33 Å³/atom (diffraction)."], "notes_on_the_results": {"notes": ["DFT reaches this structure both by itself and after a learned potential has taken the relaxation's first steps. No distortion of lower symmetry was looked for, except any that an order of spins or orbitals brings, so the crystal may be unstable against one.", "Through its 7 O, Na shares edges with 2 Na, and corners with 8 Na.", "Where a spin is spread over several atoms, as here, the gap in r²SCAN was typically about half of HSE06's in our tests."]}, "run_times": {"relaxation_and_ground_state": ["r²SCAN single point, 11 runs: from 5 s (4 atoms, 192 k-points, spin-polarised) to 13 s (4 atoms, 768 k-points, spin-polarised) on 4 vCPUs (AMD EPYC), summing to 80 s.", "r²SCAN single point (8 atoms, 384 k-points, spin-polarised): 8 s on 16 vCPUs (AMD EPYC).", "r²SCAN relaxation, 3 runs (4 atoms, spin-polarised): from 10 s (384 k-points, 2 steps) to 17 s (384 k-points, 10 steps) on 4 vCPUs (AMD EPYC), summing to 37 s.", "r²SCAN relaxation (8 atoms, 384 k-points, spin-polarised, 7 steps): 13 s on 16 vCPUs (AMD EPYC).", "r²SCAN single point with band energies, 2 runs (8 atoms, 384 k-points, spin-polarised): 9 s (bands at 24 k-points) and 10 s (bands at 151 k-points) on 16 vCPUs (AMD EPYC).", "Together these used 18 vCPU-minutes."]}}